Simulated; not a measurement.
{"formula": "CoRuO4", "space_group": "P2_1/c", "property": "magnetic ground state among collinear orders", "method": {"name": "r²SCAN+U (U = 2.3 eV on Co)", "program": "dft", "known_error": "On oxides and halides with a U in our tests, it told rightly whether a magnet has a net moment or is an antiferromagnet in 158 of 184, missed measured ordered moments by 0.3 μB on average, and gave an order to 10 of 11 that really have none. Its competing phases and elements may have used any of our builds. Put on one zero, their energies agreed within 0.13 meV per atom in nine of ten, but about one magnetic run in fifty ended in another state."}, "notes": ["The moments are spins alone, and a site's is that within a sphere whose radius is about 0.4 of its atom's shortest bond. That holds only a third to three quarters of a 4d or 5d ion's spin.", "A label such as O2 counts that element's sites, in the structure's order."], "caution": "Some of these results are doubtful; see the notes after them.", "values": {"magnetic_order": "antiferromagnetic", "kind_of_order_is_decided_in_this_method": false, "net_moment_μB_per_formula_unit": 0.0, "list_of_orders": [{"order": "the ground state's order (spins opposed in half of the Co–Ru pairs at 3.04 Å, all at 3.51 Å, half of the Co–Co pairs at 3.54 Å and half of the Ru–Ru pairs at 3.54 Å)", "energy_meV_per_magnetic_atom": -17.4}, {"order": "spins opposed in none of the Co–Ru pairs at 3.04 Å, all at 3.51 Å, all of the Co–Co pairs at 3.54 Å and all of the Ru–Ru pairs at 3.54 Å", "energy_meV_per_magnetic_atom": -4.3}, {"order": "Co opposed to Ru (spins opposed in all of the Co–Ru pairs at 3.04 Å, all at 3.51 Å, none of the Co–Co pairs at 3.54 Å and none of the Ru–Ru pairs at 3.54 Å)", "energy_meV_per_magnetic_atom": 0}]}, "structure": {"cell": {"a": 5.414, "b": 4.484, "c": 5.472, "beta": 112.1}, "sites": [["Co", "2a", 0, 0, 0], ["Ru", "2d", 0.5, 0, 0.5], ["O", "4e", 0.1641, 0.202, 0.3649], ["O", "4e", 0.3489, 0.71, 0.6665]], "relaxed_in": "r²SCAN+U (U = 2.3 eV on Co)", "starting_structure": "a calculated one from the Alexandria database"}, "ground_state": {"method": "r²SCAN+U", "program": "dft", "energy_above_hull_meV_per_atom": 38}, "notes_on_the_results": {"notes": ["By their coarse meshes of k-points, the list's energies can be several meV off.", "Another structure of this formula, one from our own calculations in space group Cmmm, lies 8 meV per atom below the crystal.", "Spins are opposed in half of the Co–Ru pairs at 3.04 Å and in all at 3.51 Å.", "This is the lowest state found from 34 collinear starts. The list's distances and energies, per Co or Ru atom, are from rougher runs with fewer k-points, on one structure close to the final one. With the two compared states relaxed and with the full k-points, this state lies 1.4 meV per Co or Ru atom below parallel spins. The list leaves out further states, from +44 up. In the list, the states at −4.3 and 0 are metals.", "In its magnetic order, a distortion shifts atoms by up to 0.04 Å, which is averaged out in the structure that is given. Before that averaging, Co has 6 O at 1.86 to 2.07 Å; Ru has 6 O at 1.89 to 1.95 Å.", "In the relaxed state with parallel spins, an ion's moment is under half of its size here, so that difference isn't a coupling of the spins.", "The electrons with a U may settle in several states, and this is the lowest that a search found in this cell.", "The crystal has moments on Ru, which has no U, and in our tests on such compounds the gap in r²SCAN+U was typically a third of HSE06's.", "The ground state leaves out spin–orbit coupling, which is strong on Ru, and can change or remove the moments, and with them the order and any gap."]}}